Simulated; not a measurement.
{"formula": "C14H14BrNO4", "space_group": "P2_1", "property": "spin–orbit splittings at the band edges", "method": {"name": "r²SCAN with spin–orbit coupling", "program": "dft", "known_error": "In our tests on 11 semiconductors with no atom heavier than tellurium, r²SCAN's split-off energies were typically 5% under the measured ones (in Carrier and Wei, arXiv:cond-mat/0403409), while its gaps are usually too narrow, and its spin splittings have had only one test against measurement (Sakano et al., arXiv:1205.3005)."}, "notes": ["The bands, and so the gap, were made self-consistent with spin–orbit coupling, with no atom moved.", "Coordinates of k are in the reciprocal axes of the conventional cell.", "The remaining notes are on the crystal's structure and ground state.", "In a crystal of molecules, the gap in r²SCAN+rVV10 was typically 35 to 45% narrower than by G₀W₀ in our tests."], "values": {"r²SCAN_gap_without_the_coupling_eV": 2.41, "r²SCAN_gap_with_the_coupling_eV": 2.4, "valence_top_at": "near k = (0, 0.25, 0.33)", "conduction_bottom_at": "Γ", "valence_spin_splitting_meV": 1, "conduction_spin_splitting_meV": 0, "conduction_spin_splitting_coefficient_α_eV_Å": "under 0.05"}, "structure": {"cell": {"a": 10.104, "b": 5.307, "c": 12.851, "beta": 101.88}, "sites": [["C", "2a", 0.026, 0, 0.3711], ["C", "2a", 0.0308, 0.666, 0.2374], ["C", "2a", 0.1036, 0.773, 0.3447], ["C", "2a", 0.1167, 0.1077, 0.7655], ["C", "2a", 0.1218, 0.4567, 0.6339], ["C", "2a", 0.1535, 0.9605, 0.1542], ["C", "2a", 0.1598, 0.1037, 0.0642], ["C", "2a", 0.1921, 0.3414, 0.7406], ["C", "2a", 0.2518, 0.828, 0.3437], ["C", "2a", 0.265, 0.942, 0.2386], ["C", "2a", 0.2788, 0.2237, 0.0557], ["C", "2a", 0.3382, 0.5936, 0.3713], ["C", "2a", 0.3857, 0.0585, 0.2281], ["C", "2a", 0.3915, 0.1958, 0.1377], ["H", "2a", 0.0851, 0.4986, 0.2182], ["H", "2a", 0.0698, 0.1224, 0.0021], ["H", "2a", 0.0953, 0.6291, 0.4042], ["H", "2a", 0.1207, 0.9602, 0.707], ["H", "2a", 0.1299, 0.3237, 0.5702], ["H", "2a", 0.1623, 0.0316, 0.8437], ["H", "2a", 0.1692, 0.6331, 0.6181], ["H", "2a", 0.1964, 0.4814, 0.8035], ["H", "2a", 0.2963, 0.2947, 0.7371], ["H", "2a", 0.2841, 0.3378, -0.0132], ["H", "2a", 0.2889, 0.9688, 0.4048], ["H", "2a", 0.2929, 0.4223, 0.333], ["H", "2a", 0.4397, 0.6161, 0.3554], ["H", "2a", 0.4732, 0.0495, 0.2931], ["O", "2a", 0.032, 0.8517, 0.1559], ["O", "2a", 0.0809, 0.2025, 0.3948], ["O", "2a", 0.3654, 0.7161, 0.5506], ["O", "2a", 0.3821, 0.3203, 0.517], ["N", "2a", 0.363, 0.5399, 0.4891], ["Br", "2a", 0.4447, 0.8598, 0.8731]], "relaxed_in": "r²SCAN+rVV10", "starting_structure": "a measured one from the Crystallography Open Database"}, "ground_state": {"method": "r²SCAN+rVV10", "program": "dft", "energy_above_hull_meV_per_atom": 328, "magnetic_order": "none"}, "notes_on_the_results": {"notes": ["Without the coupling, neither edge is a threefold level that lies clear of the other bands, so no split-off energy is given.", "Spins at the valence edge: the band's two branches lie within 1 meV of each other. The edge is a valley away from the k-points at which time reversal makes them meet, so it has no linear coefficient.", "Spins at the conduction edge: the band's two branches lie within 1 meV of each other. Near Γ they have no splitting that is linear in k, or one with a coefficient under 0.05 eV Å.", "The remaining notes are on the crystal's structure and ground state.", "Its volume ends 8% smaller than in the measured structure from which it began. The calculation leaves out thermal and zero-point expansion."]}, "run_times": {"this_property": ["r²SCAN single point, 2 runs (68 atoms): 16 s (18 k-points) and 22 s (60 k-points) on 16 vCPUs.", "r²SCAN single point with band energies, 2 runs (68 atoms, 18 k-points): 22 s (bands at 27 k-points) and 25 s (bands at 47 k-points) on 16 vCPUs.", "r²SCAN+SOC single point with band energies (68 atoms, 18 k-points, with a search for the band edges over many further k-points): 4.2 min on 16 vCPUs (Intel Xeon).", "Together these used 90 vCPU-minutes."]}}